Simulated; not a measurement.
{"formula": "TaCoGe", "space_group": "Pnma", "property": "Seebeck coefficient against doping and temperature", "of": {"carriers": "holes"}, "method": {"name": "Boltzmann equation at a constant relaxation time, on r²SCAN's bands with spin–orbit coupling", "program": "The DFT code and BoltzTraP2 26.3.1", "known_error": "In our tests on six undoped semimetals at 300 K, it had the wrong sign in four, and missed the measured coefficients by 9 to 177 μV/K. In later tests with the DFT code on ScAs and WSi₂, whose bands overlap by over 1 eV, it had the right signs, and missed their small coefficients by up to 7 μV/K. Our only test on a doped crystal whose bands overlap by over 0.1 eV in r²SCAN was Cu₃SbSe₄, which is really a semiconductor, and there it missed measured coefficients by up to 340 μV/K."}, "notes": ["BoltzTraP2 interpolated the bands from 538 k-points that symmetry leaves distinct, and misses further points near the edges by about 3 meV.", "Each mass is that of one parabolic band with as many holes and the same conductivity or Seebeck coefficient. Those are of the holes alone, and count the undoped crystal's own among them.", "The values without an axis are for grains of all orientations side by side.", "While one sign of carrier conducts, the coefficient depends on how the relaxation time changes with energy, and not on its length. The second set of values has scattering in proportion to the density of states, which in doped crystals missed measurements by more, nearly always falling short, and sometimes had the wrong sign. Among undoped semimetals it had the measured sign in CoSi, NbP, NbAs, TaAs and ScAs, but on r²SCAN's bands not in Fe₂VAl.", "Doping only moves the Fermi level in the static crystal's bands, which is crude at 10²¹ per cm³. Phonon drag and polarons are left out, and whether the crystal can be so doped or so heated isn't calculated.", "The remaining notes are on the crystal's structure and ground state.", "A real form can lie above another if it is made at high pressure or temperature. DFT can also misrank two forms, as r²SCAN puts rutile above anatase, and hcp Co above bcc.", "r²SCAN puts the magnetic metals Cr, Fe and Co too low in energy beside many of their compounds, so one that has been made can seem unstable, most of all where that element is among its competing phases."], "caution": "Some of these results are doubtful; see the notes after them.", "structure": {"cell": {"a": 6.278, "b": 3.718, "c": 7.081}, "sites": [["Ta", "4c", 0.0205, 0.25, 0.1832], ["Co", "4c", 0.1394, 0.25, 0.5634], ["Ge", "4c", 0.2695, 0.25, 0.8819]], "relaxed_in": "r²SCAN", "starting_structure": "a calculated one from the Materials Project"}, "values": {"net_doping_per_cm3": [1e+18, 1e+19, 1e+20, 1e+21], "seebeck_coefficient_microvolt_per_K": {"300 K": [5, 5, 9, 22], "600 K": [-9, -9, -6, 17], "900 K": [-13, -13, -11, 9]}, "seebeck_coefficient_with_scattering_by_density_of_states_microvolt_per_K": {"300 K": [-47, -47, -45, -23], "600 K": [-46, -46, -47, -46], "900 K": [-33, -33, -34, -39]}, "seebeck_coefficient_by_axis_microvolt_per_K": {"a": {"300 K": [37, 37, 38, 31], "600 K": [18, 18, 21, 36], "900 K": [-2, -2, 0, 21]}, "b": {"300 K": [-5, -4, -2, 10], "600 K": [-19, -19, -17, 2], "900 K": [-18, -18, -17, -2]}, "c": {"300 K": [-3, -3, 2, 36], "600 K": [-12, -11, -7, 28], "900 K": [-12, -12, -9, 17]}}, "conductivity_over_relaxation_time_1e18_per_ohm_m_s": {"300 K": [28, 28, 29, 33], "600 K": [34, 34, 34, 35], "900 K": [40, 40, 40, 40]}, "conductivity_over_relaxation_time_by_axis_1e18_per_ohm_m_s": {"a": {"300 K": [19, 19, 20, 26], "600 K": [22, 22, 22, 25], "900 K": [26, 26, 26, 27]}, "b": {"300 K": [45, 45, 45, 48], "600 K": [53, 53, 52, 51], "900 K": [60, 60, 59, 58]}, "c": {"300 K": [21, 21, 21, 24], "600 K": [27, 27, 27, 28], "900 K": [34, 34, 34, 34]}}, "undoped_seebeck_coefficient_microvolt_per_K": {"300 K": 5, "600 K": -9, "900 K": -13}, "undoped_seebeck_coefficient_with_scattering_by_density_of_states_microvolt_per_K": {"300 K": -47, "600 K": -46, "900 K": -33}, "undoped_seebeck_coefficient_by_axis_microvolt_per_K": {"a": {"300 K": 37, "600 K": 18, "900 K": -2}, "b": {"300 K": -5, "600 K": -19, "900 K": -18}, "c": {"300 K": -3, "600 K": -12, "900 K": -12}}, "undoped_conductivity_over_relaxation_time_1e18_per_ohm_m_s": {"300 K": 28, "600 K": 34, "900 K": 40}, "undoped_conductivity_over_relaxation_time_by_axis_1e18_per_ohm_m_s": {"a": {"300 K": 19, "600 K": 22, "900 K": 26}, "b": {"300 K": 45, "600 K": 53, "900 K": 60}, "c": {"300 K": 21, "600 K": 27, "900 K": 34}}, "undoped_carriers_of_each_sign_per_cm3": {"300 K": 4.7e+20, "600 K": 7.3e+20, "900 K": 1.2e+21}, "fermi_level_below_the_valence_band_top_eV": {"300 K": [0.07, 0.07, 0.08, 0.13], "600 K": [0.06, 0.06, 0.07, 0.11], "900 K": [0.05, 0.05, 0.06, 0.1]}, "conductivity_mass_in_electron_masses": {"300 K": [1.3, 1.3, 1.3, 1.6], "600 K": [1.8, 1.8, 1.8, 2.0], "900 K": [2.3, 2.3, 2.3, 2.5]}, "seebeck_mass_in_electron_masses": {"300 K": [3.4, 3.4, 3.4, 3.1], "600 K": [3.1, 3.1, 3.1, 3.1], "900 K": [3.1, 3.1, 3.1, 3.1]}, "highest_power_factor_over_relaxation_time_1e10_W_per_m_K2_s": {"300 K": 1.6, "600 K": 1.0, "900 K": 0.31}, "doping_at_that_power_factor_per_cm3": {"300 K": 1e+21, "600 K": 1e+21, "900 K": 1e+21}, "seebeck_coefficient_at_that_power_factor_microvolt_per_K": {"300 K": 22, "600 K": 17, "900 K": 9}, "overlap_of_these_bands_eV": 0.22}, "ground_state": {"method": "r²SCAN", "program": "dft", "energy_above_hull_meV_per_atom": 111, "magnetic_order": "none"}, "notes_on_the_results": {"notes": ["The undoped crystal's own electrons and holes change the coefficient by 10 μV/K or more up to 10²¹ per cm³ at 300 K, up to 10²¹ at 600 K and up to 10²¹ at 900 K, and the second set's often at heavier doping and lower temperature too. Those values, of which some even have their sign reversed, hang on the overlap, and on giving electrons and holes the same relaxation time. HSE06 gives these bands no gap.", "The bands have an overlap of 0.22 eV, against an overlap of 0.25 eV without spin–orbit coupling. A narrow gap or an overlap can change much with the method, and these results with it.", "Within 0.3 eV of their top, the valence bands have maxima at Γ (one valley) and at a point near k = (0.33, 0, 0) (2 valleys, 0.02 eV lower). Here k is in the reciprocal axes of the conventional cell. Valleys with a barrier of under 15 meV between them count as one.", "If the real crystal has a gap, even HSE06 may leave it too narrow or closed, since the structure was relaxed without one, which can move the bonds that set it.", "The undoped values hang on the overlap, and the coefficient above all on the assumption that electrons and holes have the same relaxation time. At 300 K the two sets disagree even in its sign, so the bands alone don't settle it.", "The highest power factor is sought among the dopings of 10¹⁷ to 10²¹ per cm³ that give the coefficient the carriers' own sign, and leave the Fermi level within 0.5 eV of the overlap. At 300, 600 and 900 K it is still rising at one of those limits. At 300, 600 and 900 K its coefficient is under 100 μV/K in size, so the carriers' own conduction of heat would leave a poor thermoelectric.", "The remaining notes are on the crystal's structure and ground state.", "The crystal lies 111 meV per atom above another structure of this formula, one from Alexandria in space group F-43m."]}, "run_times": {"this_property": ["r²SCAN+SOC single point with band energies, 6 runs (12 atoms, 320 k-points): from 31 s (bands at 52 k-points) to 62 s (bands at 129 k-points) on 16 vCPUs (AMD EPYC), summing to 4.5 min.", "BoltzTraP2, band interpolation and Boltzmann transport (12 atoms, 15 bands, 538 irreducible k-points): 19 s on 4 vCPUs (Intel Xeon).", "BoltzTraP2, band interpolation and search for valleys (12 atoms, 15 bands, 538 irreducible k-points): 14 s on 4 vCPUs (Intel Xeon).", "Together these used 75 vCPU-minutes."]}}